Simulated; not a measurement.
{"material": "amorphous Si₃₈Ge₃₁Se₃₁", "nominal_atomic_percent": {"Ge": 31.0, "Se": 31.0, "Si": 38.0}, "how_its_cells_were_made": "A learned potential (a NEP) cooled 6 melts of about 100 atoms (starting temperature 1200 K) at 0.7 K/ps, under 0.3 GPa, and another, PET-MAD, annealed them. VASP, in r²SCAN+rVV10 without spin, then relaxed each glass's atoms and volume at 0 K. The melts were cooled under a load, which was chosen to bring six trial glasses near their measured densities. So fast a quench leaves more disorder than a real glass has, and the composition may really crystallise or unmix.", "cell": "Number 6 of 6. One cell's values scatter about the glass's.", "atoms_in_the_cell": {"Ge": 31, "Se": 31, "Si": 38}, "structure": {"method": "A learned potential's quench, last relaxed in r²SCAN+rVV10 by our DFT code.", "cubic_cell_side_angstrom": 13.326, "positions_angstrom": {"Ge": [[6.24, 4.97, 1.03], [4.18, 1.06, 4.07], [11.08, 11.67, 5.03], [2.04, 13.09, 12.24], [3.39, 7.4, 2.72], [3.32, 7.61, 0.22], [0.4, 3.79, 0.07], [1.84, 5.59, 10.44], [2.64, 5.21, 3.58], [3.67, 5.63, 12.04], [6.66, 2.88, 8.77], [2.3, 3.53, 1.76], [0.59, 5.33, 4.95], [2.75, 7.85, 9.7], [6.51, 5.21, 4.36], [8.06, 6.5, 5.78], [3.15, 2.61, 8.09], [11.06, 9.17, 4.94], [0.95, 10.59, 3.61], [5.75, 7.38, 3.35], [2.19, 11.18, 10.57], [5.86, 6.19, 10.98], [1.35, 12.77, 7.0], [7.13, 3.52, 2.71], [12.62, 5.56, 10.63], [6.63, 8.49, 5.35], [9.93, 6.99, 4.29], [7.3, 4.68, 12.24], [0.46, 11.61, 8.89], [10.41, 11.96, 7.46], [6.38, 5.38, 8.66]], "Se": [[4.3, 0.06, 13.11], [7.97, 10.15, 4.24], [1.08, 8.38, 0.01], [10.57, 3.31, 3.92], [12.31, 8.95, 10.61], [13.26, 8.46, 4.26], [6.56, 2.21, 6.45], [1.78, 2.13, 11.57], [9.63, 5.4, 12.01], [12.18, 5.57, 8.12], [5.65, 9.56, 8.93], [11.99, 3.07, 10.76], [13.2, 11.33, 1.61], [5.7, 1.68, 2.26], [10.51, 1.94, 7.55], [8.23, 9.18, 11.4], [4.66, 9.52, 12.82], [12.49, 13.11, 10.21], [10.78, 11.62, 12.62], [8.62, 6.03, 8.04], [0.18, 2.79, 5.72], [4.6, 10.94, 3.14], [8.37, 0.51, 4.15], [7.96, 11.96, 7.45], [12.29, 5.68, 1.55], [7.14, 2.3, 12.14], [10.72, 9.25, 7.44], [10.34, 9.01, 1.33], [7.6, 11.76, 0.78], [8.97, 13.29, 10.37], [5.59, 13.01, 9.69]], "Si": [[11.8, 1.47, 2.97], [12.82, 9.47, 8.42], [0.89, 6.03, 7.25], [9.1, 7.21, 2.0], [8.89, 1.95, 9.2], [12.48, 1.76, 0.77], [0.82, 0.03, 1.01], [7.36, 12.08, 5.31], [2.99, 9.48, 3.88], [6.88, 7.27, 1.29], [4.52, 6.1, 7.28], [10.03, 5.37, 0.94], [1.4, 8.28, 7.68], [4.36, 4.82, 5.28], [10.2, 1.67, 0.26], [4.96, 12.29, 5.01], [0.42, 1.11, 4.12], [4.18, 3.92, 0.3], [4.08, 2.11, 12.09], [2.21, 1.27, 2.64], [9.07, 10.25, 13.21], [11.75, 5.41, 3.79], [6.45, 8.13, 12.42], [4.35, 2.61, 5.97], [2.72, 4.97, 8.34], [9.65, 12.8, 0.93], [2.91, 9.44, 6.26], [12.36, 1.72, 9.01], [1.0, 1.71, 7.66], [4.89, 8.48, 7.03], [10.29, 12.96, 3.19], [4.14, 11.35, 9.06], [0.11, 12.3, 5.06], [3.46, 11.66, 6.81], [9.36, 2.02, 11.42], [4.73, 1.81, 9.77], [1.26, 9.01, 11.14], [9.35, 3.31, 1.83]]}}, "density": {"method": "The volume that VASP's r²SCAN+rVV10 gave after the learned potential's quench.", "known_error": "It was about 4% under the measured density in 32 chalcogenide glasses and films.", "g_per_cm3": 4.05}, "thermal_conductivity": {"method": "Calculated by the harmonic theory of Allen and Feldman, in r²SCAN+rVV10 without spin, by our plane-wave PAW DFT code. That relaxed the cell's atoms again at its volume, to 0.003 eV/Å, and found its force constants by perturbation theory, at 300 eV and Γ. They were interpolated to 4×4×4 wavevectors, with the long-ranged forces of the Born charges. A mode's diffusivity sums its couplings to the others by the heat flux, and we gave that sum's delta function a Gaussian's standard deviation of 0.63 meV, which is four spacings of the lower half of the modes. The modes have Bose–Einstein statistics, and the structure is frozen at every temperature. Anharmonicity, the long free paths of sound waves, any electrons' heat and a film's interfaces are left out.", "known_error": "It usually reads low, and it failed its check on changes. For about 35 chalcogenide glasses and films at room temperature, it gave a median of about 0.75 of the measured value, and 0.6 to 1.15 for eight in ten. Most bulk selenides read about 0.7, as did Ge₂Sb₂Te₅, the best-measured film, while one laboratory's films and two Te-rich glasses mostly read high. It followed the changes among bulk Ge–Ga–Se glasses, but among like tellurides it did worse than assuming none. Other temperatures are unchecked, and many such glasses soften or crystallise below 600 K.", "at_300_k_w_per_m_k": 0.269, "along_x_y_and_z_at_300_k_w_per_m_k": [0.268, 0.282, 0.256], "by_temperature_w_per_m_k": {"100 K": 0.215, "150 K": 0.244, "200 K": 0.257, "250 K": 0.265, "300 K": 0.269, "400 K": 0.274, "500 K": 0.276, "600 K": 0.277}}, "dielectric_response": {"method": "Perturbation theory in r²SCAN+rVV10 by our DFT code, on one shifted k-point, with the ions' part from the harmonic modes at Γ. One soft mode can dominate that part in a cell.", "known_error": "These weren't checked against measurements, and defect levels in a quenched cell's gap can inflate them. In 99 chalcogenide cells the electronic constant was a median 6% above that of a method in VASP, and the static one 9%. In this cell, the program warned that the k-points may be too few for this response.", "electronic_dielectric_constant": 12.9, "static_dielectric_constant": 17.1, "mean_born_charges_e": {"Ge": 0.64, "Se": -1.82, "Si": 0.97}}, "run_times": ["r²SCAN+rVV10 relaxation, perturbation theory with a field and Allen–Feldman sums in our DFT code (100 atoms): 609 s on 16 vCPUs (AMD EPYC)."]}